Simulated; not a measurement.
{"formula": "K2SrP4O12", "space_group": "I-4", "property": "point defect", "of": {"defect": "Sr on K's site"}, "method": {"name": "r²SCAN supercell at one k-point, searched from several starting structures in PBEsol, corrected for its size, and set against HSE06's band edges", "program": "VASP 6.6.1, with our DFT code for the band edges and the permittivity, and pydefect 0.10.1 for the correction", "known_error": "This sort of defect wasn't checked systematically, but donors' levels deeper than 0.1 eV were 0.4 eV from measured ones on average, and anion vacancies' 0.6 eV; formation energies were 0.5 eV off for Schottky and Frenkel pairs, nearly all in halides, and a like calculation of neutral oxygen vacancies was 0.8 eV off."}, "notes": ["Charges from +1 to −1 were calculated, in a supercell of 76 atoms whose images lie 10.5 Å apart. There, at one k-point, VASP relaxed ten defect structures with PBEsol, and then, with r²SCAN, the best at each charge that the defect held. A relaxation stops, often at its first step in the second functional, once it is predicted to gain under 4 meV more in the first or 8 meV in the second, and that gain is counted. One that runs out of steps may have up to 50 meV left. The size correction (after Kumagai and Oba) uses a static permittivity of 5.5 to 6.1 by axis.", "This Sr has its usual valence at a charge of +1, so at −1 the last electrons may be trapped on the host's atoms beside it. Only the nearest neighbours are listed, so longer bonds may be left out. HSE06 often makes so wide a gap too narrow, by a few tenths of an eV or, in the widest, by over 2 eV, so levels may lie further from one edge or both than is given, and one just inside the true gap may be missed. The edges' error also passes into the formation energies of charged states, and of those with a shallow or localised carrier.", "The remaining notes are on the crystal's structure and ground state.", "The gap in r²SCAN is typically 20 to 30% too narrow, by our tests."], "values": {"host_band_gap_eV": 7.64, "stable_charges": [1, -1], "transition_levels": [{"charges": "+1/-1", "above_valence_band_eV": 5.67, "below_conduction_band_eV": 1.98}], "formation_energy_with_fermi_level_at_valence_band_top_eV": {"+1": -3.29, "-1": 8.04}, "formation_energy_with_fermi_level_in_mid_gap_eV": 0.53, "growth_for_these_energies": {"favours_the_defect": "most", "chemical_potentials_from_elements_at_0_K_eV": {"Sr": -5.42, "K": -2.76}, "in_equilibrium_with": ["elemental P", "solid Sr₃P₄O₁₃ from the Materials Project", "solid Sr₂P₂O₇ from the Materials Project"]}, "opposite_growth": {"chemical_potentials_from_elements_at_0_K_eV": {"Sr": -8.95, "K": -4.29}, "in_equilibrium_with": ["O₂ gas at 1000 K and 1 bar", "solid KPO₃ from the Materials Project", "solid P₂O₅ from the Materials Project"], "adds_to_formation_energy_eV": 2.0}}, "structure": {"cell": {"a": 7.441, "c": 10.164}, "sites": [["K", "4e", 0, 0, 0.1737], ["Sr", "2c", 0, 0.5, 0.25], ["P", "8g", 0.1586, 0.2193, 0.5338], ["O", "8g", 0.0535, 0.8045, 0.5651], ["O", "8g", 0.1134, 0.6926, 0.0415], ["O", "8g", 0.1887, 0.7521, 0.3369]], "relaxed_in": "r²SCAN", "starting_structure": "a measured one from the Crystallography Open Database"}, "ground_state": {"method": "r²SCAN", "program": "our DFT code", "energy_above_hull_meV_per_atom": 0, "magnetic_order": "none"}, "notes_on_the_results": {"notes": ["Aligned by the mean electrostatic potential, HSE06's valence-band top lies 0.84 eV below r²SCAN's, and its conduction-band bottom 0.27 eV above r²SCAN's, whose gap is 6.53 eV with the supercell's settings. Unless it is said below, a deep level stays put while those edges move, so its depth changes by that edge's shift.", "The level (+1/−1) takes more than one electron at once (negative U), and there the charge 0 lies 1.08 eV higher.", "At a charge of +1, it has 10 O at 2.63 to 3.25 Å, where K had 10 O at 2.78 to 3.28 Å. At a charge of −1, it has 9 O at 2.54 to 3.34 Å, where K had 10 O at 2.78 to 3.28 Å, and one P atom has moved 1.5 Å off its site.", "With the Fermi level at the valence-band top, the formation energy is 3.46 eV at a charge of 0. By these runs that charge is never stable.", "O₂ is taken as no richer than at 1000 K and 1 bar, and all else is at 0 K. With the Fermi level less than 3.29 eV above the valence-band top its energy is below zero, so it would form until it had pushed the Fermi level back."]}, "run_times": {"this_property": ["Our DFT code, r²SCAN single point (19 atoms, 45 k-points): 7 s on 4 vCPUs (Intel Xeon).", "Our DFT code, HSE06 single point with band energies (19 atoms, 16 k-points, bands at 1 k-point): 42 s on 16 vCPUs (Intel Xeon).", "Our DFT code, r²SCAN single point with band energies (19 atoms, 4×4×4 k-mesh, bands at 4 k-points): 13 s on 4 vCPUs (Intel Xeon).", "Our DFT code, r²SCAN DFPT Γ-point phonons, permittivity and Born charges with their ground state (19 atoms, 45 k-points): 7.2 min on 16 vCPUs (Intel Xeon).", "pydefect, finite-size charge corrections, 9 runs: 2 to 3 s each on 4 vCPUs (AMD EPYC), summing to 19 s.", "Its runs, timed or not, include those on the perfect crystal, and any on an element, but not those behind its hull of competing phases."]}}